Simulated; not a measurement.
{"formula": "K2CO3", "space_group": "P2_1/c", "property": "lattice thermal conductivity", "of": {"temperature_K": 600}, "method": {"name": "the phonons' Boltzmann equation with three-phonon, four-phonon and isotope scattering, and wave-like tunnelling between branches, on forces from r²SCAN", "program": "The DFT code, phono3py 4.13 and FourPhonon 1.3, with our own scripts for the force constants", "known_error": "In our tests near 300 K, some in PBEsol, crystals that were too anharmonic for this method or had imaginary modes came out at 0.3 to 4 times the measured value."}, "notes": ["An element's sites are numbered in the order in which the structure lists them.", "Wavevectors q are in the reciprocal axes of the conventional cell.", "The remaining notes are on the crystal's structure and ground state.", "The gap in r²SCAN is typically 20 to 30% too narrow, by our tests."], "caution": "Some of these results are doubtful; see the notes after them.", "structure": {"cell": {"a": 5.636, "b": 9.784, "c": 6.839, "beta": 99.38}, "sites": [["K", "4e", 0.2362, 0.2358, 0.4698], ["K", "4e", 0.2595, 0.5824, 0.2955], ["C", "4e", 0.2524, 0.5829, 0.7483], ["O", "4e", 0.0854, 0.6377, 0.8307], ["O", "4e", 0.235, 0.0431, 0.1905], ["O", "4e", 0.4375, 0.6536, 0.7201]], "relaxed_in": "r²SCAN", "starting_structure": "a measured one from the Crystallography Open Database"}, "values": {"conductivity_W_per_m_K": null}, "ground_state": {"method": "r²SCAN", "program": "dft", "energy_above_hull_meV_per_atom": 0, "magnetic_order": "none"}, "notes_on_the_results": {"notes": ["The conductivity isn't settled, since at 600 K the calculated widths of its phonons are on average 59.4% of their frequencies, counting none as over 100%, and we trust this perturbation theory only up to 8%. Without four-phonon scattering, whose calculated rates are unsure once they are so high, the mean width would be 9.4%. The fitted force constants give no imaginary phonon.", "The solution itself came to 0.64 W/(m K), as a mean over directions. That and the figures below may be far off, and count as no values. In our tests, crystals that were too anharmonic mostly came out at 0.4 to 0.9 times their measured conductivities, but CuI at 4 times. The force constants were fitted to the forces in 70 randomly displaced supercells, with Born charges found by perturbation theory with r²SCAN.", "By direction, the solution came to 0.77 W/(m K) along a, 0.78 along b and 0.44 along c, and its principal values are 0.31, 0.78 and 0.83. The lowest lies 21° from the normal to a and b.", "The heat capacity is 2.31 MJ/(m³ K). In displacements as large as classical thermal motion's, the cubic forces are 21% of the harmonic ones. The strongest bonds set that figure, which says little of a loosely held atom. Over all the modes, most of which carry little heat, the phonons' widths are on average 59.4% of their frequencies, and would be 9.4% without four-phonon scattering. Four-phonon collisions make 68% of the scattering of those that carry the heat.", "Half of the heat is carried by phonons below 46 cm⁻¹, and nine tenths below 223, in a spectrum that reaches 1506 and whose widest gap runs from 260 to 681. Half is carried by free paths of over 0.48 nm, in modes that hold 0.68% of the heat capacity. Half is carried by phonons that are faster than 2.2 km/s, and half by those that live longer than 0.21 ps. These medians follow whichever modes still carry the heat, so more scattering can raise them. Those figures are of the mean over directions. In the worst one, half of the heat is carried by modes that hold 0.68% of the heat capacity, and the carriers' velocities have a median component that way of 1.3 km/s, and their lifetimes a median of 0.14 ps. In the best, those are 0.37%, 1.9 km/s and 0.28 ps.", "By frequency, in steps of 25 cm⁻¹ from zero, the shares of the heat are 20, 36, 8, 7, 5, 3, 3, 4, 4 and 6%, with 4% above 250. By branch, counted from the lowest at each wavevector, the first 6 carry 15, 28, 19, 2, 1 and 1%, and the other 66 together 35%.", "These are the 8 modes with the largest shares of the heat on this mesh of 245 wavevectors, each with its number of equivalent wavevectors, its frequency, speed and lifetime, and their joint share: branch 3 at q = (1/7, 0, 0), ×2, 46 cm⁻¹, 5.6 km/s, 0.48 ps, 5.0%; branch 2 at q = (0, 1/5, 0), ×2, 23 cm⁻¹, 3.3 km/s, 1.6 ps, 4.4%; branch 3 at q = (0, 0, 1/7), ×2, 24 cm⁻¹, 3.8 km/s, 1.1 ps, 4.3%; branch 2 at q = (0, 0, 1/7), ×2, 17 cm⁻¹, 2.3 km/s, 2.5 ps, 3.6%; branch 2 at q = (1/7, 0, 0), ×2, 25 cm⁻¹, 3.1 km/s, 1.1 ps, 3.3%; branch 2 at q = (0, 1/5, 1/7), ×4, 27 cm⁻¹, 2.8 km/s, 0.82 ps, 3.1%; branch 2 at q = (1/7, 0, −1/7), ×2, 33 cm⁻¹, 3.1 km/s, 0.74 ps, 2.0%; branch 1 at q = (0, 0, 1/7), ×2, 15 cm⁻¹, 2.4 km/s, 1.3 ps, 2.0%. The modes nearest Γ also stand for the longer waves that the mesh misses, so their shares, and those of the lowest frequencies, depend on the mesh. The four-phonon rates are sampled at random, so the lifetime and share of a mode that is scattered mostly that way can be far off.", "It would be 42% higher without four-phonon scattering, the same with one isotope of each element, and the same by relaxation times, which treat every collision as resisting the flow. Tunnelling between modes gives 91% of it, or 0.58 W/(m K), which is left out of the shares of the heat above. In grains of 100 nm, whose walls scatter every phonon, it is 0.64 W/(m K), or 100% as much. That includes 0.58 W/(m K) of tunnelling, which was calculated again with the walls' scattering added to the modes' widths. Of the heat in those grains, tunnelling aside, half is carried below 46 cm⁻¹ and nine tenths below 223, and the lowest three branches carry 61%. With tunnelling, the conductivity within such a grain is 0.76 W/(m K) along a, 0.78 along b and 0.44 along c. Tunnelling isn't calculated again for the mean values without four-phonon scattering and with one isotope of each element, but is held at 0.58 W/(m K).", "By the fitted force constants, the lowest optical mode at Γ is 62 cm⁻¹, with 48% of its kinetic energy on O (25% on O3 and 20% on O1) and 46% on K (44% on K1); and the lowest mode of the waves that double the cell, at q = (0, 1/2, 0), is 34 cm⁻¹, with 57% of its kinetic energy on K (31% on K1 and 27% on K2) and 36% on O (13% on O3 and 12% on O1). Under 40 cm⁻¹ the fit can be off by tens of cm⁻¹, and can hide a weak instability. A mode can be low because its atoms are heavy, so these shares needn't show which atom is held most loosely.", "At 600 K its phonons are strongly damped. Heat then also shifts their frequencies, which is left out, and can change the value by a third or more. The widths and the four-phonon share may be too high, and the conductivity too low, since the crystal has stiff bonds, with phonons up to 1506 cm⁻¹, and where such bonds swing, as in a molecular ion, this method can overstate four-phonon scattering.", "A separate calculation of its harmonic spectrum, by frozen waves, found no imaginary mode at its own wavevectors."]}, "run_times": {"this_property": ["Drawing of randomly displaced supercells: 3 s on 4 vCPUs (AMD EPYC).", "r²SCAN single point, 70 runs: from 6 s (120 atoms, 1 k-point) to 27 s (120 atoms, 6 k-points) on 16 vCPUs (AMD EPYC), summing to 16 min.", "r²SCAN single point, 4 runs (72 atoms, 3 k-points): 16 to 18 s each on 4 vCPUs (AMD EPYC), summing to 70 s.", "r²SCAN DFPT permittivity and Born charges with their ground state (24 atoms, 24 k-points, further k-points of its own for the field's response): 22 s on 16 vCPUs (AMD EPYC).", "phono3py and FourPhonon, phonon Boltzmann transport with three-phonon scattering and randomly sampled four-phonon processes, after a fit of force constants to given forces (24 atoms, 245 three-phonon q-points): 12 min on 16 vCPUs (AMD EPYC).", "Together these used 7.6 vCPU-hours."]}}